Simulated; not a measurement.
{"material": "amorphous BaO on InP", "family": "amorphous insulators on silicon, germanium and other cubic channels", "design": {"channel": "InP", "host": "Ba", "guest": null, "share": 0.1, "nitrogen": 0}, "what": "one periodic stack of amorphous BaO and InP(001), with two interfaces", "formula": "Ba61In48O73P40", "method": "A stack is periodic, with two abrupt interfaces on InP(001), and has no native oxide, interlayer, hydrogen or fixed charge. Both of the channel's faces end in In. The insulator has just enough extra anions to take the electrons of the faces' cut bonds. The insulator was melted and quenched between the faces by the learned potential PET-MAD, with every mass set to 25 u, under restraints that keep the channel whole, its back bonds free of anions, the anions apart and the film unpolarised. Then r²SCAN relaxed it for up to about eight steps at one k-point, with the channel's inner planes held, and lined up the two sides by the potentials at their atoms. The insulator's edges are medians over 6 cells of the glass alone, which PET-MAD quenched and r²SCAN relaxed. They are from PBE0 with 1/ε∞ of exact exchange, in one snapshot of PET-MAD's zero-point and 300 K vibrations. The channel's edges are HSE06's at r²SCAN's lattice, with the valence edge raised as spin–orbit coupling raises r²SCAN's. The code is our DFT code, but for the channel's lattice and spin–orbit shift and the glass's ε∞, which are VASP's.", "check_against_measurements": {"summary": "This method failed its check, against internal photoemission from one group on 12 channels and photoemission from seven groups on silicon. Between channels, a change in the insulator's conduction edge over the channel's valence edge was 0.68 eV off (root mean square), where 0.5 was allowed and predicting no change gives 0.70. A change of insulator was 0.69 eV off for electrons, against 0.64, and 0.87 for holes, against 0.92. Without silica, both were about twice as far off as predicting no change. Against internal photoemission, the conduction edges of insulators other than silica lay 0.5 eV too low on silicon, on average, and 0.5 eV too high on germanium. Barriers for holes were 0.7 eV too high on average, and Al₂O₃'s and HfO₂'s on silicon 0.9 to 2.3 eV too high. Nine of the alloy channels weren't compared, SiGe among them. The channel's gap, which the barrier for electrons subtracts, is unchecked, as are the density, the permittivity and the bonds.", "properties": {}}, "caveats": ["The potential feels no long-range field, and it sets where the ions near the interface end up, and so the interface's dipole. Melting eight pairs again in r²SCAN moved their mean barriers by up to 0.7 eV, and the standard errors leave that out.", "A stack has a gap if r²SCAN gives it over 0.3 eV at its one k-point. The others are averaged in, and the mean is unsound if they are the majority.", "By our own rule, a cell is partly crystallised if its cations' strongest Bragg peak is over half a perfect crystal's. Glassy ones have 0.15 to 0.4 of it, and some lie between.", "The hybrid's gaps of these glasses can miss those of real films by about 2 eV either way. Silica's is 9.9 eV against a measured 8.9 (Afanas'ev and Stesmans, 2000)."], "this_stack": {"electron_barrier_ev": 1.814, "hole_barrier_ev": 0.554, "r2scan_gap_at_one_k_point_ev": 1.082}, "mean_of_all_stacks": {"electron_barrier_ev": 1.563, "hole_barrier_ev": 0.804, "percent_with_a_gap": 100.0}, "partly_crystallised": false, "strongest_bragg_peak_of_the_cations": 0.317, "mean_atom_of_the_channel_faces": {"bonds_to_insulator_anions": 2.0, "bonds_to_insulator_cations": 0.0, "bonds_along_the_face": 0.0, "share_with_under_four_bonds": 0.0}, "largest_force_left_ev_angstrom": 0.335, "quench_ps": 13.8, "structure_from_learned_potential": {"lattice_angstrom": [[11.81, 0.0, 0.0], [0.0, 11.81, 0.0], [0.0, 0.0, 40.805]], "sites_fractional": [["In", 0.0592, 0.0197, 0.3652], ["In", 0.267, 0.2717, 0.3556], ["In", 0.0395, 0.5613, 0.3669], ["In", 0.2706, 0.7618, 0.3576], ["In", 0.4834, 0.9842, 0.3613], ["In", 0.7062, 0.2009, 0.3646], ["In", 0.4918, 0.481, 0.3553], ["In", 0.7055, 0.7094, 0.3672], ["P", 0.1173, 0.394, 0.3283], ["P", 0.3782, 0.1239, 0.3244], ["P", 0.1324, 0.8785, 0.3242], ["P", 0.3774, 0.6219, 0.3228], ["P", 0.6327, 0.3593, 0.3257], ["P", 0.8812, 0.1165, 0.3329], ["P", 0.623, 0.8639, 0.3286], ["P", 0.872, 0.6308, 0.3303], ["In", 0.9962, 0.2516, 0.2922], ["In", 0.2526, 0.0033, 0.2878], ["In", 0.9953, 0.7509, 0.2904], ["In", 0.2463, 0.4997, 0.2884], ["In", 0.5015, 0.2488, 0.2881], ["In", 0.7529, 0.9967, 0.2921], ["In", 0.5021, 0.7508, 0.2885], ["In", 0.756, 0.5, 0.2909], ["P", 0.125, 0.125, 0.2532], ["P", 0.375, 0.375, 0.2532], ["P", 0.125, 0.625, 0.2532], ["P", 0.375, 0.875, 0.2532], ["P", 0.625, 0.125, 0.2532], ["P", 0.875, 0.375, 0.2532], ["P", 0.625, 0.625, 0.2532], ["P", 0.875, 0.875, 0.2532], ["In", 0.0, 0.0, 0.2171], ["In", 0.25, 0.25, 0.2171], ["In", 0.0, 0.5, 0.2171], ["In", 0.25, 0.75, 0.2171], ["In", 0.5, 0.0, 0.2171], ["In", 0.75, 0.25, 0.2171], ["In", 0.5, 0.5, 0.2171], ["In", 0.75, 0.75, 0.2171], ["P", 0.125, 0.375, 0.1809], ["P", 0.375, 0.125, 0.1809], ["P", 0.125, 0.875, 0.1809], ["P", 0.375, 0.625, 0.1809], ["P", 0.625, 0.375, 0.1809], ["P", 0.875, 0.125, 0.1809], ["P", 0.625, 0.875, 0.1809], ["P", 0.875, 0.625, 0.1809], ["In", 0.0, 0.25, 0.1447], ["In", 0.25, 0.0, 0.1447], ["In", 0.0, 0.75, 0.1447], ["In", 0.25, 0.5, 0.1447], ["In", 0.5, 0.25, 0.1447], ["In", 0.75, 0.0, 0.1447], ["In", 0.5, 0.75, 0.1447], ["In", 0.75, 0.5, 0.1447], ["P", 0.125, 0.125, 0.1085], ["P", 0.375, 0.375, 0.1085], ["P", 0.125, 0.625, 0.1085], ["P", 0.375, 0.875, 0.1085], ["P", 0.625, 0.125, 0.1085], ["P", 0.875, 0.375, 0.1085], ["P", 0.625, 0.625, 0.1085], ["P", 0.875, 0.875, 0.1085], ["In", 0.9968, 0.9976, 0.0716], ["In", 0.2493, 0.2502, 0.0733], ["In", 0.0032, 0.4959, 0.0722], ["In", 0.2512, 0.7487, 0.0726], ["In", 0.4985, 0.0022, 0.0722], ["In", 0.7478, 0.2529, 0.0726], ["In", 0.5036, 0.5028, 0.071], ["In", 0.75, 0.7507, 0.0702], ["P", 0.1276, 0.368, 0.0352], ["P", 0.3713, 0.129, 0.0359], ["P", 0.1219, 0.8663, 0.0353], ["P", 0.3763, 0.6283, 0.034], ["P", 0.6306, 0.3778, 0.0332], ["P", 0.8703, 0.1272, 0.0362], ["P", 0.621, 0.8835, 0.0328], ["P", 0.8816, 0.6161, 0.0328], ["In", 0.0102, 0.2322, 0.9994], ["In", 0.2342, 0.011, 0.0023], ["In", 0.0466, 0.7022, 0.9997], ["In", 0.2672, 0.4796, 0.0002], ["In", 0.4844, 0.2651, 0.9999], ["In", 0.7195, 0.0443, 0.9987], ["In", 0.4631, 0.7865, 0.999], ["In", 0.7901, 0.4602, 0.9965], ["Ba", 0.7658, 0.6856, 0.5251], ["O", 0.7931, 0.9802, 0.9577], ["Ba", 0.3239, 0.5158, 0.7125], ["O", 0.1899, 0.0844, 0.5545], ["Ba", 0.4031, 0.0012, 0.7563], ["Ba", 0.8591, 0.0186, 0.4405], ["O", 0.759, 0.2741, 0.4082], ["O", 0.596, 0.0851, 0.3883], ["O", 0.2873, 0.9239, 0.8024], ["Ba", 0.5201, 0.705, 0.7852], ["Ba", 0.6707, 0.1067, 0.7712], ["O", 0.8704, 0.0149, 0.7355], ["O", 0.2335, 0.4288, 0.7721], ["Ba", 0.0881, 0.9491, 0.7804], ["O", 0.5516, 0.3653, 0.5991], ["O", 0.8905, 0.0086, 0.5646], ["Ba", 0.9686, 0.5298, 0.93], ["O", 0.9296, 0.4376, 0.7855], ["O", 0.1225, 0.8449, 0.8887], ["Ba", 0.8575, 0.8565, 0.6108], ["O", 0.3729, 0.8729, 0.3875], ["Ba", 0.2239, 0.8007, 0.6845], ["O", 0.8355, 0.5499, 0.4806], ["Ba", 0.9408, 0.6462, 0.6707], ["O", 0.0262, 0.7548, 0.7969], ["Ba", 0.2846, 0.2353, 0.5876], ["O", 0.7183, 0.1119, 0.8865], ["O", 0.5846, 0.8371, 0.5027], ["Ba", 0.5871, 0.2279, 0.853], ["O", 0.3772, 0.3745, 0.9738], ["O", 0.9027, 0.3409, 0.9724], ["O", 0.5951, 0.1521, 0.9747], ["Ba", 0.8761, 0.3194, 0.4948], ["Ba", 0.3133, 0.0969, 0.8414], ["Ba", 0.3728, 0.9963, 0.5293], ["O", 0.9733, 0.5167, 0.8703], ["O", 0.9302, 0.444, 0.6319], ["O", 0.5795, 0.3812, 0.8981], ["O", 0.7476, 0.7546, 0.8961], ["O", 0.8288, 0.1263, 0.6449], ["Ba", 0.0362, 0.0073, 0.5152], ["O", 0.5345, 0.7636, 0.9538], ["O", 0.6847, 0.4894, 0.6735], ["Ba", 0.8975, 0.1212, 0.8481], ["Ba", 0.1247, 0.3744, 0.6565], ["O", 0.5817, 0.59, 0.3868], ["Ba", 0.8365, 0.3136, 0.6776], ["Ba", 0.5393, 0.3133, 0.6917], ["Ba", 0.7196, 0.5135, 0.6103], ["O", 0.1576, 0.5875, 0.9739], ["Ba", 0.9127, 0.2396, 0.7638], ["Ba", 0.4425, 0.6975, 0.5259], ["Ba", 0.7009, 0.0012, 0.6864], ["Ba", 0.3909, 0.5043, 0.618], ["Ba", 0.3215, 0.12, 0.6732], ["O", 0.1514, 0.1666, 0.3805], ["Ba", 0.6681, 0.9064, 0.8618], ["Ba", 0.9734, 0.2925, 0.4028], ["O", 0.0347, 0.8451, 0.6501], ["Ba", 0.5909, 0.6041, 0.9101], ["O", 0.7127, 0.2698, 0.7319], ["Ba", 0.7337, 0.4956, 0.7481], ["O", 0.7612, 0.2431, 0.8166], ["Ba", 0.477, 0.8404, 0.6219], ["O", 0.7412, 0.1537, 0.483], ["O", 0.8383, 0.9421, 0.826], ["Ba", 0.6075, 0.6787, 0.6917], ["Ba", 0.7283, 0.4922, 0.4286], ["Ba", 0.0113, 0.0422, 0.6862], ["Ba", 0.1866, 0.1112, 0.4418], ["O", 0.1301, 0.5994, 0.6963], ["O", 0.3978, 0.6912, 0.4603], ["Ba", 0.1889, 0.2317, 0.747], ["O", 0.9893, 0.754, 0.9545], ["O", 0.5377, 0.1179, 0.6615], ["Ba", 0.9322, 0.7008, 0.4454], ["Ba", 0.9561, 0.75, 0.8555], ["O", 0.433, 0.9475, 0.8791], ["Ba", 0.5604, 0.81, 0.4429], ["O", 0.0052, 0.1838, 0.4602], ["O", 0.5125, 0.5483, 0.7459], ["O", 0.3281, 0.3157, 0.8473], ["O", 0.3979, 0.2289, 0.735], ["O", 0.0275, 0.262, 0.7066], ["Ba", 0.9507, 0.1831, 0.5952], ["Ba", 0.3682, 0.4068, 0.9032], ["Ba", 0.5079, 0.975, 0.9347], ["O", 0.3121, 0.9346, 0.6444], ["Ba", 0.8077, 0.4751, 0.8329], ["Ba", 0.6103, 0.3683, 0.5378], ["O", 0.4161, 0.6736, 0.6615], ["Ba", 0.7622, 0.7642, 0.9592], ["O", 0.8359, 0.3418, 0.5558], ["O", 0.4816, 0.1347, 0.8032], ["O", 0.9613, 0.4995, 0.4079], ["O", 0.8574, 0.6511, 0.7265], ["O", 0.1492, 0.1622, 0.6311], ["O", 0.2027, 0.9994, 0.7223], ["Ba", 0.4303, 0.353, 0.7859], ["Ba", 0.8171, 0.8176, 0.7684], ["Ba", 0.2349, 0.8087, 0.4389], ["O", 0.1965, 0.4231, 0.5941], ["O", 0.3573, 0.8358, 0.5689], ["O", 0.0507, 0.9641, 0.4124], ["O", 0.5961, 0.5768, 0.5495], ["O", 0.7581, 0.531, 0.9516], ["O", 0.8951, 0.8734, 0.4823], ["Ba", 0.5898, 0.2067, 0.4454], ["O", 0.5381, 0.1233, 0.5516], ["Ba", 0.2938, 0.8009, 0.8539], ["O", 0.5914, 0.8741, 0.7518], ["Ba", 0.7198, 0.2637, 0.9328], ["Ba", 0.625, 0.1706, 0.6073], ["Ba", 0.0495, 0.587, 0.7588], ["Ba", 0.3978, 0.5017, 0.4363], ["Ba", 0.9968, 0.497, 0.5763], ["O", 0.3426, 0.9015, 0.9757], ["Ba", 0.1722, 0.9296, 0.601], ["O", 0.3423, 0.3775, 0.6652], ["O", 0.6879, 0.8281, 0.6503], ["Ba", 0.1307, 0.3863, 0.827], ["O", 0.1596, 0.6695, 0.3882], ["O", 0.7521, 0.7454, 0.4144], ["Ba", 0.0001, 0.9565, 0.9363], ["O", 0.2305, 0.9573, 0.4801], ["O", 0.0868, 0.1755, 0.8064], ["O", 0.3626, 0.6183, 0.8957], ["Ba", 0.7059, 0.0088, 0.5263], ["O", 0.5579, 0.4043, 0.4609], ["O", 0.1053, 0.1003, 0.9771], ["O", 0.3782, 0.3766, 0.3821], ["O", 0.7027, 0.6391, 0.8015], ["Ba", 0.2527, 0.7383, 0.9342], ["O", 0.8614, 0.666, 0.5824]]}, "structure_after_r2scan": {"lattice_angstrom": [[11.81, 0.0, 0.0], [0.0, 11.81, 0.0], [0.0, 0.0, 40.805]], "sites_fractional": [["In", 0.0612, 0.0327, 0.3648], ["In", 0.2642, 0.2782, 0.355], ["In", 0.0429, 0.5596, 0.3677], ["In", 0.2714, 0.7653, 0.3591], ["In", 0.4834, 0.9848, 0.3596], ["In", 0.7027, 0.2075, 0.3656], ["In", 0.4881, 0.4919, 0.3559], ["In", 0.7067, 0.7205, 0.3693], ["P", 0.1162, 0.3977, 0.3268], ["P", 0.3757, 0.1278, 0.3243], ["P", 0.1317, 0.8826, 0.3252], ["P", 0.3748, 0.6281, 0.3221], ["P", 0.6293, 0.3654, 0.3266], ["P", 0.8788, 0.1222, 0.333], ["P", 0.626, 0.8672, 0.3275], ["P", 0.8724, 0.6335, 0.3319], ["In", 0.9961, 0.2529, 0.2925], ["In", 0.2524, 0.0033, 0.2881], ["In", 0.9959, 0.7522, 0.2916], ["In", 0.2478, 0.5013, 0.2882], ["In", 0.5027, 0.2507, 0.2887], ["In", 0.7551, 0.9994, 0.2924], ["In", 0.5043, 0.7527, 0.2885], ["In", 0.7573, 0.502, 0.292], ["P", 0.125, 0.125, 0.2532], ["P", 0.375, 0.375, 0.2532], ["P", 0.125, 0.625, 0.2532], ["P", 0.375, 0.875, 0.2532], ["P", 0.625, 0.125, 0.2532], ["P", 0.875, 0.375, 0.2532], ["P", 0.625, 0.625, 0.2532], ["P", 0.875, 0.875, 0.2532], ["In", 0.0, 0.0, 0.2171], ["In", 0.25, 0.25, 0.2171], ["In", 0.0, 0.5, 0.2171], ["In", 0.25, 0.75, 0.2171], ["In", 0.5, 0.0, 0.2171], ["In", 0.75, 0.25, 0.2171], ["In", 0.5, 0.5, 0.2171], ["In", 0.75, 0.75, 0.2171], ["P", 0.125, 0.375, 0.1809], ["P", 0.375, 0.125, 0.1809], ["P", 0.125, 0.875, 0.1809], ["P", 0.375, 0.625, 0.1809], ["P", 0.625, 0.375, 0.1809], ["P", 0.875, 0.125, 0.1809], ["P", 0.625, 0.875, 0.1809], ["P", 0.875, 0.625, 0.1809], ["In", 0.0, 0.25, 0.1447], ["In", 0.25, 0.0, 0.1447], ["In", 0.0, 0.75, 0.1447], ["In", 0.25, 0.5, 0.1447], ["In", 0.5, 0.25, 0.1447], ["In", 0.75, 0.0, 0.1447], ["In", 0.5, 0.75, 0.1447], ["In", 0.75, 0.5, 0.1447], ["P", 0.125, 0.125, 0.1085], ["P", 0.375, 0.375, 0.1085], ["P", 0.125, 0.625, 0.1085], ["P", 0.375, 0.875, 0.1085], ["P", 0.625, 0.125, 0.1085], ["P", 0.875, 0.375, 0.1085], ["P", 0.625, 0.625, 0.1085], ["P", 0.875, 0.875, 0.1085], ["In", 0.9966, 0.9966, 0.0717], ["In", 0.2497, 0.2497, 0.073], ["In", 0.0032, 0.4956, 0.0721], ["In", 0.2524, 0.7478, 0.0726], ["In", 0.4976, 0.0028, 0.072], ["In", 0.7485, 0.251, 0.0721], ["In", 0.504, 0.5025, 0.0711], ["In", 0.7493, 0.751, 0.0703], ["P", 0.1257, 0.3665, 0.0353], ["P", 0.3701, 0.1281, 0.0354], ["P", 0.1207, 0.8649, 0.0366], ["P", 0.3763, 0.6266, 0.0343], ["P", 0.6308, 0.3783, 0.0342], ["P", 0.869, 0.1224, 0.0357], ["P", 0.6202, 0.8847, 0.0332], ["P", 0.8805, 0.6149, 0.0334], ["In", 0.0092, 0.23, 0.9993], ["In", 0.2292, 0.0087, 0.0025], ["In", 0.0459, 0.702, 0.0002], ["In", 0.264, 0.4796, 0.0002], ["In", 0.4838, 0.2691, 0.0004], ["In", 0.717, 0.0455, 0.9969], ["In", 0.4617, 0.7856, 0.9992], ["In", 0.7925, 0.4559, 0.9969], ["Ba", 0.7132, 0.6503, 0.5273], ["O", 0.7637, 0.9693, 0.9542], ["Ba", 0.2972, 0.5147, 0.7086], ["O", 0.1637, 0.0709, 0.5487], ["Ba", 0.3792, 0.0066, 0.754], ["Ba", 0.8476, 0.9744, 0.4355], ["O", 0.7434, 0.2761, 0.4105], ["O", 0.5936, 0.0873, 0.3862], ["O", 0.2762, 0.9227, 0.8031], ["Ba", 0.4957, 0.7114, 0.7823], ["Ba", 0.634, 0.1206, 0.7686], ["O", 0.85, 0.0139, 0.7372], ["O", 0.2084, 0.4364, 0.768], ["Ba", 0.0783, 0.9494, 0.7759], ["O", 0.5435, 0.3364, 0.6067], ["O", 0.8569, 0.0006, 0.561], ["Ba", 0.9358, 0.5708, 0.9212], ["O", 0.9072, 0.4316, 0.7835], ["O", 0.141, 0.8546, 0.8925], ["Ba", 0.8251, 0.8501, 0.6083], ["O", 0.3794, 0.8726, 0.386], ["Ba", 0.1908, 0.7925, 0.6794], ["O", 0.7935, 0.5191, 0.4803], ["Ba", 0.9064, 0.6401, 0.6682], ["O", 0.0019, 0.7581, 0.7897], ["Ba", 0.2462, 0.2218, 0.585], ["O", 0.7497, 0.1277, 0.8885], ["O", 0.5619, 0.807, 0.5036], ["Ba", 0.5705, 0.198, 0.8556], ["O", 0.3758, 0.3764, 0.9742], ["O", 0.8966, 0.3338, 0.9739], ["O", 0.5953, 0.1586, 0.9752], ["Ba", 0.8391, 0.2996, 0.4929], ["Ba", 0.2785, 0.1209, 0.8364], ["Ba", 0.3526, 0.9888, 0.5272], ["O", 0.9615, 0.5251, 0.8634], ["O", 0.8974, 0.4352, 0.6297], ["O", 0.5743, 0.3837, 0.8932], ["O", 0.7818, 0.7268, 0.9039], ["O", 0.7951, 0.1108, 0.6432], ["Ba", 0.9968, 0.0202, 0.513], ["O", 0.5339, 0.765, 0.9541], ["O", 0.667, 0.495, 0.6759], ["Ba", 0.8929, 0.1334, 0.8427], ["Ba", 0.0947, 0.3694, 0.6536], ["O", 0.5817, 0.6025, 0.3855], ["Ba", 0.8014, 0.3053, 0.6743], ["Ba", 0.5091, 0.3101, 0.6897], ["Ba", 0.6864, 0.509, 0.6131], ["O", 0.1559, 0.5904, 0.9752], ["Ba", 0.8873, 0.2335, 0.7588], ["Ba", 0.4018, 0.6772, 0.5252], ["Ba", 0.6694, 0.9813, 0.6894], ["Ba", 0.3664, 0.486, 0.6152], ["Ba", 0.2914, 0.1085, 0.6707], ["O", 0.1481, 0.18, 0.381], ["Ba", 0.7024, 0.9132, 0.8783], ["Ba", 0.9617, 0.2889, 0.4075], ["O", 0.0042, 0.8385, 0.6469], ["Ba", 0.5921, 0.6027, 0.9104], ["O", 0.6915, 0.2761, 0.7304], ["Ba", 0.7056, 0.4983, 0.7441], ["O", 0.7324, 0.2261, 0.8137], ["Ba", 0.4442, 0.8153, 0.6173], ["O", 0.7275, 0.1064, 0.4781], ["O", 0.8528, 0.9306, 0.8376], ["Ba", 0.573, 0.68, 0.6903], ["Ba", 0.6746, 0.4744, 0.4304], ["Ba", 0.98, 0.0376, 0.6829], ["Ba", 0.1885, 0.1281, 0.4429], ["O", 0.0993, 0.5908, 0.6923], ["O", 0.3547, 0.6717, 0.4596], ["Ba", 0.1661, 0.2423, 0.7432], ["O", 0.9871, 0.7658, 0.9571], ["O", 0.5108, 0.1062, 0.6681], ["Ba", 0.9038, 0.6608, 0.4484], ["Ba", 0.9779, 0.7565, 0.8497], ["O", 0.4679, 0.9862, 0.8805], ["Ba", 0.5084, 0.8007, 0.4427], ["O", 0.0033, 0.1967, 0.464], ["O", 0.4833, 0.5559, 0.7428], ["O", 0.3023, 0.3335, 0.8455], ["O", 0.3729, 0.2331, 0.7341], ["O", 0.9939, 0.2555, 0.7024], ["Ba", 0.9129, 0.1757, 0.5939], ["Ba", 0.3622, 0.4202, 0.8979], ["Ba", 0.5021, 0.9867, 0.9392], ["O", 0.2872, 0.9266, 0.6393], ["Ba", 0.7821, 0.4751, 0.8297], ["Ba", 0.583, 0.3377, 0.5455], ["O", 0.3838, 0.6567, 0.6579], ["Ba", 0.7581, 0.7581, 0.966], ["O", 0.8105, 0.3284, 0.5532], ["O", 0.4526, 0.1509, 0.8025], ["O", 0.9791, 0.496, 0.4102], ["O", 0.8311, 0.6618, 0.725], ["O", 0.1127, 0.1498, 0.6271], ["O", 0.1832, 0.9921, 0.719], ["Ba", 0.4073, 0.3642, 0.7845], ["Ba", 0.7956, 0.8161, 0.7681], ["Ba", 0.1783, 0.8151, 0.4431], ["O", 0.1679, 0.4135, 0.5911], ["O", 0.3204, 0.8207, 0.5646], ["O", 0.0534, 0.9791, 0.4118], ["O", 0.5461, 0.5553, 0.556], ["O", 0.7441, 0.5207, 0.9528], ["O", 0.9517, 0.8511, 0.4742], ["Ba", 0.5679, 0.1787, 0.4444], ["O", 0.5169, 0.1189, 0.5506], ["Ba", 0.3249, 0.8355, 0.8582], ["O", 0.5635, 0.8757, 0.7458], ["Ba", 0.7184, 0.278, 0.9312], ["Ba", 0.5929, 0.1329, 0.6124], ["Ba", 0.0213, 0.5848, 0.7537], ["Ba", 0.3377, 0.4808, 0.4382], ["Ba", 0.963, 0.4869, 0.5743], ["O", 0.3386, 0.8982, 0.9772], ["Ba", 0.1417, 0.9206, 0.5965], ["O", 0.3108, 0.364, 0.6631], ["O", 0.6518, 0.8242, 0.6463], ["Ba", 0.1036, 0.4013, 0.8226], ["O", 0.1629, 0.6689, 0.3881], ["O", 0.7457, 0.7707, 0.4159], ["Ba", 0.9942, 0.9561, 0.9329], ["O", 0.2811, 0.9691, 0.4682], ["O", 0.0888, 0.176, 0.8027], ["O", 0.3718, 0.6358, 0.8928], ["Ba", 0.6711, 0.9912, 0.5262], ["O", 0.5095, 0.3786, 0.4566], ["O", 0.1027, 0.098, 0.9765], ["O", 0.3711, 0.388, 0.3808], ["O", 0.6764, 0.6328, 0.7985], ["Ba", 0.2526, 0.7364, 0.935], ["O", 0.8221, 0.6546, 0.5808]]}, "definitions": "The barrier for holes is the channel's valence edge less the insulator's, and that for electrons is the insulator's conduction edge less the channel's. By our own rule, the glass's valence edge passes over one filled level for every 20 anions, which in oxides usually puts it 0.2 to 0.7 eV under the highest, and with nitrogen can put it further. Its conduction edge passes over up to as many empty levels that are spread over fewer than ten atoms.", "run_times": ["r²SCAN and HSE06 on the channel's crystal in our DFT code (8 atoms): 28 s on 16 vCPUs (AMD EPYC).", "melt, quench and vibrations of the glass with PET-MAD, 6 runs (88 atoms): 935 to 1,506 s each on 4 vCPUs (AMD EPYC).", "r²SCAN relaxation of the glass in our DFT code, 6 runs (88 atoms): 201 to 2,735 s each on 16 vCPUs (AMD EPYC, Intel Xeon).", "levels of the glass in our DFT code, once with HSE06 and twice with dielectric-dependent PBE0, 6 runs (88 atoms): 299 to 526 s each on 16 vCPUs (AMD EPYC, Intel Xeon).", "melt and quench of the insulator on the channel with PET-MAD, 10 runs (222 atoms): 488 to 3,494 s each on 16 vCPUs (AMD EPYC, Intel Xeon).", "r²SCAN relaxation of the stack in our DFT code, 10 runs (222 atoms): 439 to 850 s each on 16 vCPUs (AMD EPYC, Intel Xeon)."]}